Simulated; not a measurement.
{"series": "dissociative adsorption, as the crystal changes (reaction: AsH₂C(CH₃)₃(g) → AsH₂* + C(CH₃)₃*; face: (110); cover of the other sites: none; site: two bonded surface atoms)", "what_changes": "the crystal", "about": "These values are gathered from the members' own records, and the series may have further members that aren't given here. A pair of members is compared in the methods that have both. The methods disagree on it if two put it in opposite orders, each by more than any stated margin, and it's otherwise too close to tell if one is within that margin. Signs are counted likewise. A percentage is null where the mean size is within the margin. Agreement between methods doesn't show that they're right.", "quantities": [{"quantity": "the adsorption energy, in eV", "methods_and_checks": ["Plane-wave PAW DFT on slabs in the DFT code, with no zero-point terms. A learned potential proposed the structures, r²SCAN+rVV10 converged them, and any other method is a single point on those. This sort of step missed our check against measurements. Against 3 measured activation energies of hydrides' and HCl's sticking on Si(001) and Ge(001), with zero-point terms added and the lowest of our mechanisms for each, r²SCAN+rVV10 was off by 0.33 eV on average (98% of their mean size), and too low in each. On the same structures the error was 0.26 eV (77%) in HSE06-D3(BJ), 0.21 eV (62%) in rev-vdW-DF2, 0.19 eV (57%) in RPBE. An apparent activation energy of sticking is only a rough measure of the saddle's energy from the gas. RPBE has no dispersion term, so can put a state that dispersion binds, as it does a large adsorbed molecule, far too high. The methods' agreement is therefore also counted without it."], "members": [{"member": "AlAs, at two bonded surface atoms (bare Al and bare As)", "r²SCAN+rVV10": -1.17, "HSE06-D3(BJ)": -1.42, "rev-vdW-DF2": -1.0, "RPBE": -0.31, "ωB97M-V": -1.21}, {"member": "GaAs, at two bonded surface atoms (bare Ga and bare As)", "r²SCAN+rVV10": -1.01, "HSE06-D3(BJ)": -1.26, "rev-vdW-DF2": -0.8, "RPBE": -0.05, "ωB97M-V": -1.04}, {"member": "GaSb, at two bonded surface atoms (bare Ga and bare Sb)", "r²SCAN+rVV10": -0.98, "HSE06-D3(BJ)": -1.25, "rev-vdW-DF2": -0.77, "RPBE": -0.05, "ωB97M-V": -1.04}, {"member": "InAs, at two bonded surface atoms (bare In and bare As)", "r²SCAN+rVV10": -0.94, "HSE06-D3(BJ)": -1.17, "rev-vdW-DF2": -0.76, "RPBE": -0.06, "ωB97M-V": -0.99}, {"member": "InP, at two bonded surface atoms (bare In and bare P)", "r²SCAN+rVV10": -1.0, "HSE06-D3(BJ)": -1.22, "rev-vdW-DF2": -0.84, "RPBE": -0.11, "ωB97M-V": -1.05}], "agreement": {"margin": 0.03, "all methods but RPBE": {"on_each_member's_sign": {"agree": 5, "disagree": 0}, "on_each_pair's_order": {"agree": 6, "disagree": 1, "too_close_to_tell": 3}}, "all methods": {"on_each_member's_sign": {"agree": 5, "disagree": 0}, "on_each_pair's_order": {"agree": 5, "disagree": 1, "too_close_to_tell": 4}}, "HSE06-D3(BJ) against r²SCAN+rVV10": {"on_each_member's_sign": {"agree": 5, "disagree": 0}, "on_each_pair's_order": {"agree": 7, "disagree": 0, "too_close_to_tell": 3}, "mean_difference": -0.244, "mean_absolute_difference_as_percent_of_the_mean_size": 23.9, "mean_absolute_difference_in_changes_between_members_as_percent_of_their_mean_size": 24.5}, "rev-vdW-DF2 against r²SCAN+rVV10": {"on_each_member's_sign": {"agree": 5, "disagree": 0}, "on_each_pair's_order": {"agree": 6, "disagree": 0, "too_close_to_tell": 4}, "mean_difference": 0.186, "mean_absolute_difference_as_percent_of_the_mean_size": 18.2, "mean_absolute_difference_in_changes_between_members_as_percent_of_their_mean_size": 28.6}, "ωB97M-V against r²SCAN+rVV10": {"on_each_member's_sign": {"agree": 5, "disagree": 0}, "on_each_pair's_order": {"agree": 7, "disagree": 0, "too_close_to_tell": 3}, "mean_difference": -0.046, "mean_absolute_difference_as_percent_of_the_mean_size": 4.5, "mean_absolute_difference_in_changes_between_members_as_percent_of_their_mean_size": 14.3}, "RPBE against r²SCAN+rVV10": {"on_each_member's_sign": {"agree": 5, "disagree": 0}, "on_each_pair's_order": {"agree": 5, "disagree": 0, "too_close_to_tell": 5}, "mean_difference": 0.904, "mean_absolute_difference_as_percent_of_the_mean_size": 88.6, "mean_absolute_difference_in_changes_between_members_as_percent_of_their_mean_size": 51.0}}}, {"quantity": "the reaction energy, in eV", "methods_and_checks": ["Plane-wave PAW DFT on slabs in the DFT code, with no zero-point terms. A learned potential proposed the structures, r²SCAN+rVV10 converged them, and any other method is a single point on those. This sort of step missed our check against measurements. Against 3 measured activation energies of hydrides' and HCl's sticking on Si(001) and Ge(001), with zero-point terms added and the lowest of our mechanisms for each, r²SCAN+rVV10 was off by 0.33 eV on average (98% of their mean size), and too low in each. On the same structures the error was 0.26 eV (77%) in HSE06-D3(BJ), 0.21 eV (62%) in rev-vdW-DF2, 0.19 eV (57%) in RPBE. An apparent activation energy of sticking is only a rough measure of the saddle's energy from the gas. RPBE has no dispersion term, so can put a state that dispersion binds, as it does a large adsorbed molecule, far too high. The methods' agreement is therefore also counted without it."], "members": [{"member": "AlAs, at two bonded surface atoms (bare Al and bare As)", "r²SCAN+rVV10": -1.04, "HSE06-D3(BJ)": -1.37, "rev-vdW-DF2": -0.91, "RPBE": 0.2, "ωB97M-V": -1.14}, {"member": "GaAs, at two bonded surface atoms (bare Ga and bare As)", "r²SCAN+rVV10": -1.04, "HSE06-D3(BJ)": -1.35, "rev-vdW-DF2": -0.82, "RPBE": 0.34, "ωB97M-V": -1.14}, {"member": "GaSb, at two bonded surface atoms (bare Ga and bare Sb)", "r²SCAN+rVV10": -0.97, "HSE06-D3(BJ)": -1.29, "rev-vdW-DF2": -0.76, "RPBE": 0.25, "ωB97M-V": -1.09}, {"member": "InAs, at two bonded surface atoms (bare In and bare As)", "r²SCAN+rVV10": -1.02, "HSE06-D3(BJ)": -1.31, "rev-vdW-DF2": -0.85, "RPBE": 0.19, "ωB97M-V": -1.14}, {"member": "InP, at two bonded surface atoms (bare In and bare P)", "r²SCAN+rVV10": -1.34, "HSE06-D3(BJ)": -1.62, "rev-vdW-DF2": -1.18, "RPBE": -0.04, "ωB97M-V": -1.48}], "agreement": {"margin": 0.03, "all methods but RPBE": {"on_each_member's_sign": {"agree": 5, "disagree": 0}, "on_each_pair's_order": {"agree": 6, "disagree": 0, "too_close_to_tell": 4}}, "all methods": {"on_each_member's_sign": {"agree": 1, "disagree": 4}, "on_each_pair's_order": {"agree": 5, "disagree": 2, "too_close_to_tell": 3}}, "HSE06-D3(BJ) against r²SCAN+rVV10": {"on_each_member's_sign": {"agree": 5, "disagree": 0}, "on_each_pair's_order": {"agree": 6, "disagree": 0, "too_close_to_tell": 4}, "mean_difference": -0.306, "mean_absolute_difference_as_percent_of_the_mean_size": 28.3, "mean_absolute_difference_in_changes_between_members_as_percent_of_their_mean_size": 17.1}, "rev-vdW-DF2 against r²SCAN+rVV10": {"on_each_member's_sign": {"agree": 5, "disagree": 0}, "on_each_pair's_order": {"agree": 7, "disagree": 0, "too_close_to_tell": 3}, "mean_difference": 0.178, "mean_absolute_difference_as_percent_of_the_mean_size": 16.5, "mean_absolute_difference_in_changes_between_members_as_percent_of_their_mean_size": 30.3}, "ωB97M-V against r²SCAN+rVV10": {"on_each_member's_sign": {"agree": 5, "disagree": 0}, "on_each_pair's_order": {"agree": 7, "disagree": 0, "too_close_to_tell": 3}, "mean_difference": -0.116, "mean_absolute_difference_as_percent_of_the_mean_size": 10.7, "mean_absolute_difference_in_changes_between_members_as_percent_of_their_mean_size": 13.2}, "RPBE against r²SCAN+rVV10": {"on_each_member's_sign": {"agree": 1, "disagree": 4}, "on_each_pair's_order": {"agree": 6, "disagree": 1, "too_close_to_tell": 3}, "mean_difference": 1.27, "mean_absolute_difference_as_percent_of_the_mean_size": 117.4, "mean_absolute_difference_in_changes_between_members_as_percent_of_their_mean_size": 55.3}}}]}